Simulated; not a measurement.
{"formula": "Tl2CaTa2O7", "space_group": "C2/m", "property": "effective masses", "method": {"name": "r²SCAN+rVV10 without spin–orbit coupling or phonons, as the bare bands' conductivity masses, averaged over each edge's carriers at 300 K", "program": "The DFT code and BoltzTraP2 26.3.1", "known_error": "In our tests against HSE06 with spin–orbit coupling, r²SCAN's mean masses were 8% off for the electrons of 12 semiconductors and 13% off for the holes of nine, which were mostly too light."}, "notes": ["A carrier's mass is the harmonic mean over directions.", "The distance to the next band is the least at one k-point, among the states within 0.1 eV of the edge.", "Spin–orbit coupling on its heavy atoms can change the masses markedly.", "Values are capped at 50 mₑ. A heavier mass is only rough, and the interpolation's noise can make it far too light.", "Coordinates of k are in the reciprocal axes of the conventional cell.", "The remaining notes are on the crystal's structure and ground state.", "The gap in r²SCAN+rVV10 is typically 20 to 30% too narrow, by our tests."], "caution": "The crystal's structure or ground state is in some doubt; see the notes after the results.", "values": {"electron_mass_mₑ": 0.48, "electron_masses_by_direction_mₑ": {"along a": 0.32, "along b": 0.32, "normal to the ab plane": "over 50"}, "electron_density_of_states_mass_mₑ": 1.1, "effective_density_of_conduction_states_at_300_K_per_cm3": 3e+19, "conduction_bottom_at": "Γ", "distance_to_the_next_conduction_band_eV": 0.13, "hole_mass_mₑ": 1.2, "hole_masses_by_direction_mₑ": {"at 2° from the normal to the bc plane": 1.0, "along b": 1.2, "at 2° from c": 1.8}, "hole_density_of_states_mass_mₑ": 2.1, "effective_density_of_valence_states_at_300_K_per_cm3": 7.9e+19, "valence_top_at": "zone-boundary point k = (0.5, 0.5, −0.5)", "distance_to_the_next_valence_band_eV": 0.14}, "structure": {"cell": {"a": 5.579, "b": 5.558, "c": 11.537, "beta": 100.86}, "sites": [["Tl", "4i", 0.1902, 0, 0.3963], ["Ca", "2a", 0, 0, 0], ["Ta", "4i", 0.4244, 0, 0.8192], ["O", "2b", 0, 0.5, 0], ["O", "4i", 0.3732, 0, 0.6538], ["O", "8j", 0.188, 0.2512, 0.8397]], "relaxed_in": "r²SCAN+rVV10", "starting_structure": "a calculated one from the Alexandria database"}, "ground_state": {"method": "r²SCAN+rVV10", "program": "dft", "energy_above_hull_meV_per_atom": 20, "magnetic_order": "none"}, "notes_on_the_results": {"notes": ["Electrons, whose edge lies at Γ: 0.32 mₑ along a, 0.32 along b and 50000 normal to the ab plane, with a harmonic mean of 0.48. Their density-of-states mass, with all bands and valleys, is 1.12 mₑ. At the edge's own wavevector, the next band lies 0.14 eV higher. Among the states within 0.1 eV of the edge, that vertical distance falls to about 0.13 eV.", "The remaining notes are on the crystal's structure and ground state.", "The crystal's strongest bonds, judged by their lengths, formed layers before its relaxation, and now form a three-dimensional network."]}, "run_times": {"this_property": ["r²SCAN+rVV10 single point with band energies, 5 runs (12 atoms, 48 k-points): from 7 s (bands at 82 k-points) to 22 s (bands at 292 k-points) on 16 vCPUs (Intel Xeon), summing to 68 s.", "r²SCAN+rVV10 single point with band energies (12 atoms, 48 k-points, bands at 1 k-point): 10 s on 4 vCPUs (Intel Xeon).", "BoltzTraP2, band interpolation and Boltzmann transport (12 atoms, 4 bands, 599 irreducible k-points): 5 s on 4 vCPUs (Intel Xeon).", "Together these used 19 vCPU-minutes."]}}